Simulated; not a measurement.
{"formula": "Cu2FeOCl2", "space_group": "Cmc2_1", "property": "effective masses", "method": {"name": "r²SCAN+U without spin–orbit coupling or phonons, as the bare bands' conductivity masses, averaged over each edge's carriers at 300 K", "program": "The DFT code and BoltzTraP2 26.3.1"}, "notes": ["A carrier's mass is the harmonic mean over directions.", "The distance to the next band is the least at one k-point, among the states within 0.1 eV of the edge.", "The moments are held in their order, which a real crystal may have lost at 300 K. Another order, even of nearly the same energy, can halve or double a heavy mass.", "These masses can depend strongly on the U, and with the same U two codes differed by a quarter in one of our tests. Real carriers in such a crystal may hop as small polarons, which are left out.", "The remaining notes are on the crystal's structure and ground state.", "r²SCAN binds monovalent Cu in oxides too weakly against divalent Cu and the metal, by about 0.1 eV for each Cu atom in our test against measurement. So it makes Cu₂O unstable against CuO and Cu, though the real one is stable. r²SCAN binds monovalent Cu in halides too weakly against divalent Cu and the metal, by 0.3 to 0.5 eV for each Cu atom in our tests against measurement. So it makes the real CuCl, CuBr and CuI unstable, and halides with less Cu too stable.", "In our tests on five chlorides and bromides, the gap in r²SCAN with a U was up to 1.5 eV too narrow.", "r²SCAN+U can choose the wrong magnetic order, or give one to a crystal that really has none."], "caution": "Some of these results are doubtful; see the notes after them.", "values": {"electron_mass_mₑ": 0.53, "electron_masses_by_direction_mₑ": {"along c": 0.42, "along a": 0.54, "along b": 0.7}, "electron_density_of_states_mass_mₑ": 0.54, "effective_density_of_conduction_states_at_300_K_per_cm3": 9.8e+18, "conduction_bottom_at": "Γ", "distance_to_the_next_conduction_band_of_its_spin_eV": 1.4, "hole_mass_mₑ": 4.6, "hole_masses_by_direction_mₑ": {"along a": 2.4, "along c": 5.1, "along b": 26}, "hole_density_of_states_mass_mₑ": 6.8, "effective_density_of_valence_states_at_300_K_per_cm3": 4.4e+20, "valence_top_at": "Γ", "distance_to_the_next_valence_band_of_its_spin_eV": 0.09}, "structure": {"cell": {"a": 10.763, "b": 6.208, "c": 6.063}, "sites": [["Cu", "8b", 0.1207, 0.1959, 0], ["Fe", "4a", 0, 0.3973, 0.5132], ["O", "4a", 0, 0.3536, 0.8236], ["Cl", "8b", 0.1673, 0.1633, 0.3604]], "relaxed_in": "r²SCAN+U (U = 2.5 eV on Fe)", "starting_structure": "a calculated one from the Alexandria database"}, "ground_state": {"method": "r²SCAN+U", "program": "dft", "energy_above_hull_meV_per_atom": 140, "magnetic_order": "antiferromagnetic"}, "notes_on_the_results": {"notes": ["The gap of these bands, 1.20 eV, is well under HSE06's, 2.49, but HSE06 can overstate the gaps of such compounds, so either may be the nearer."], "on_the_method": {"known_error": "We have no test on magnets or on bands as narrow as its holes', whose masses depend strongly on the functional and the U, and whose real carriers often hop as small polarons."}}, "run_times": {"this_property": ["r²SCAN+U single point with band energies, 7 runs (12 atoms, 200 k-points, spin-polarised): from 32 s (bands at 5 k-points) to 2.9 min (bands at 320 k-points) on 16 vCPUs (Intel Xeon), summing to 8.9 min.", "BoltzTraP2, band interpolation and Boltzmann transport (12 atoms, 10 bands, 502 irreducible k-points): 29 s on 4 vCPUs (Intel Xeon).", "Together these used 2.4 vCPU-hours."]}}